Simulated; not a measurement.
{"formula": "Sc2FeCu", "space_group": "P4/mmm", "property": "magnetic ground state among collinear orders", "method": {"name": "r²SCAN", "program": "dft", "known_error": "On metals of V to Ni other than oxides and halides in our tests, it told rightly whether a magnet has a net moment or is an antiferromagnet in 82 of 96, made strong magnets' net moments 14% too large on average, and gave moments to 13 of 22 that have no magnetic order. Its competing phases and elements may have used any of our builds. Put on one zero, their energies agreed within 0.13 meV per atom in nine of ten, but about one magnetic run in fifty ended in another state."}, "notes": ["The moments are spins alone, and a site's is that within a sphere whose radius is about 0.4 of its atom's shortest bond.", "Moments that are too large can reverse the polarisation's sign, as they do in iron.", "r²SCAN puts the magnetic metals Cr, Fe and Co too low in energy beside many of their compounds, so one that has been made can seem unstable, most of all where that element is among its competing phases.", "In our tests r²SCAN made most magnetic metals' net moments too large, a few by over half. A weak moment can be several times too large, and even a large one may not be real."], "caution": "Some of these results are doubtful; see the notes after them.", "structure": {"cell": {"a": 3.194, "c": 6.588}, "sites": [["Sc", "2g", 0, 0, 0.2446], ["Fe", "1c", 0.5, 0.5, 0], ["Cu", "1d", 0.5, 0.5, 0.5]], "relaxed_in": "r²SCAN", "starting_structure": "a calculated one from the Alexandria database"}, "values": {"magnetic_order": "ferromagnetic", "kind_of_order_is_decided_in_this_method": true, "net_moment_μB_per_formula_unit": 1.26, "magnetisation_T": 0.22, "site_moments_μB": {"Sc": -0.29, "Fe": 2.38}, "spin_polarisation_at_fermi_level_percent": -38, "list_of_orders": [{"order": "parallel spins", "energy_meV_per_magnetic_atom": 0}, {"order": "spins opposed in none of the Fe–Fe pairs at 3.19 Å, none at 4.51 Å and half at 6.55 Å", "energy_meV_per_magnetic_atom": 11.3}, {"order": "spins opposed in none of the Fe–Fe pairs at 3.19 Å, none at 4.51 Å and all at 6.55 Å", "energy_meV_per_magnetic_atom": 36}, {"order": "spins opposed in half of the Fe–Fe pairs at 3.19 Å, all at 4.51 Å and none at 6.55 Å", "energy_meV_per_magnetic_atom": 88}, {"order": "spins opposed in all of the Fe–Fe pairs at 3.19 Å, none at 4.51 Å and none at 6.55 Å (1.3 μB on Fe)", "energy_meV_per_magnetic_atom": 116}]}, "ground_state": {"method": "r²SCAN", "program": "dft", "energy_above_hull_meV_per_atom": 112}, "notes_on_the_results": {"notes": ["By their coarse meshes of k-points, the list's energies can be several meV off.", "The polarisation is averaged over about 0.1 eV, and is negative since it favours the minority spin.", "The opposed moments on Sc are too small to count in the order's name, and over 0.5 μB they would make it ferrimagnetic.", "This is the lowest state found from 14 collinear starts. The list's distances and energies, per Fe, are from rougher runs with fewer k-points, on the structure relaxed from parallel spins. The best other state turns over less often than the simplest orders do, as with two layers up and two down, or unevenly, as with one spin in four. Against parallel spins, the lowest of the simplest lies at +36 meV per Fe in the rougher runs. The list leaves out further states, from +100 up."]}}